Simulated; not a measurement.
{"step": "Rh(acac)(CO)2* → Rh(CO)2* + acac*", "covered_by": "Al*, 10 in the cell, or 5.6 a nm²", "abbreviations": {"acac": "acetylacetonate, C5H7O2"}, "face": "Rh(211)", "about": "Part of a network of reactions for the thermal atomic layer deposition of Rh on itself. The slab was cut from the crystal at rev-vdW-DF2's lattice (a = 3.811 Å), and is 8.4 Å thick, with its lowest 50% of atoms held. It has (111) terraces three atoms wide, between (100) steps. In rev-vdW-DF2's tests of this slab with Cl, CO and an adatom, a finer k-mesh than the energies' moved an energy of adsorption by up to 0.02 eV (1.3%), a wider cell (where the site was the same) by 0.006 eV (0.4%), and more held layers by 0.03 eV (1.7%), where the percentages are of those energies' mean size. The clean slab has no moment in rev-vdW-DF2, but r²SCAN+rVV10 has a magnetic state that is 2 meV an atom lower, which isn't used.", "method": "Plane-wave PAW DFT in our DFT code. rev-vdW-DF2 made the structures and vibrations, from starts that learned potentials proposed, and r²SCAN+rVV10, optB88-vdW and RPBE are single points on those structures. optB88-vdW is close kin to rev-vdW-DF2, so their agreement shows little. RPBE has no dispersion, so it binds large fragments too weakly, to the slab and to each other. A star marks what is adsorbed. Energies are electronic, with no zero-point energy unless they say so. PET-MAD ran with D3 dispersion. The slab is Rh120, with its lowest 60 atoms held, in a cell of 1.78 nm² by 27.5 Å, with a dipole correction. Its k-mesh is 2×2 shifted for structures and 2×2 shifted for energies, which are extrapolated from a Gaussian smearing of 0.2 eV. Each energy had a search for lower electronic states. rev-vdW-DF2's also tested for a magnet, and the other methods have spin only where it found one. In a bond or a structure the slab's atoms are marked (s) and the layer's (l), and z is from the slab's highest atom under the layer alone. Atoms count as bonded within 1.22 times the sum of their covalent radii plus 0.1 Å, and hollows of different stacking aren't told apart. Wavenumbers are with the slab held still, so by the reduced mass the stretch of a bond to one of its atoms is too low, by up to about half where that atom is much the lighter. The layer is held still too, so the stretch of a heavy atom's bond to one of its light atoms can be several times too low. The layer serves as the surface. Its atoms stay near their places in the lowest arrangement found in which all touch the slab, and none of the slab's moves by over about 1.8 Å. Each energy is taken against that layer alone. Whatever the equation names is added to the whole layer. Whether such a layer would form, or last at a process's temperature, isn't tested here. Each reactant and product is at its lowest found, in a cell of its own with the whole layer.", "the_layer_alone_in_rev-vdW-DF2": {"copies_by_their_bonds": {"Al to 5 Rh": 10}, "contacts_of_bonding_length_between_copies": {"Al–Al": 10}}, "search": "The learned potential PET-MAD began 32 scans, and refined the lowest. DFT tried 3 of its lowest paths, and a lower one may exist. Moves between sites are taken to be faster than the step.", "known_errors": ["Against 15 barriers of small molecules on Ru, Rh, Ir and NiAl, derived from measurements (three are those of functionals that match molecular beams, one of them RPBE), the mean absolute error was 0.41 eV (46% of the mean size) in rev-vdW-DF2, 0.50 (55%) in r²SCAN+rVV10, 0.35 (39%) in optB88-vdW and 0.16 (18%) in RPBE. On average rev-vdW-DF2 put the 7 from the gas 0.56 eV (77%) too low, the 5 splittings on the surface 0.29 eV (31%) too low and the 3 recombinations 0.28 eV (22%) too high. In rev-vdW-DF2, 29 differences between them of over 0.2 eV (0.87 on average) were 58% off, and 86% had the right sign. So rev-vdW-DF2 missed our pass mark (0.2 eV and 25%, with differences under 50% off and 85% right in sign). RPBE met it. Trends between faces are barely tested. No measured case had a halogen, a precursor or a large ligand, or was on Mo or a silicide.", "In all 26 whole reactions that were checked against tabulated enthalpies (of metal halides, carbonyls and RuO₄), all four methods put the way from the gaseous precursor to the film too far uphill, by a mean 1.6 to 1.9 eV a molecule (47% to 57% of the mean size). Their spread doesn't show this error, and how it's shared among the steps is unknown.", "That check is of clean faces. Among spectators only two values were checked, water's binding among O on Ru and CO's barrier to burning among O on Rh (with 0.44 of a layer, against the measured 0.5), and the mean absolute error was 0.18 eV (20% of the mean size) in rev-vdW-DF2, 0.33 (37%) in r²SCAN+rVV10, 0.18 (21%) in optB88-vdW and 0.27 (30%) in RPBE. These are too few for a pass.", "A lower arrangement may exist. A fragment that is no step's reactant has seldom had such a start.", "Of 161 random states and tops on covered faces, a search twice as long from another seed found one lower by over 0.1 eV for 29 (18%), by 1.12 eV at most, and only a higher one for 25. It found one for 1 of the 2 that had none.", "In 14 random cases with no spin in the narrower cells, VASP's r²SCAN+rVV10 gave the saddles' heights over their two ends within 0.008 eV of this program's on average (1.0% of their mean size), and 0.04 eV at worst."], "outcome": "The top is a saddle that was converged on DFT's forces, with a negative curvature along its mode. DFT relaxations from its two sides gave the structures before and after it. Those could stop at 0.05 eV/Å, so either may be a shelf and no true minimum.", "top_above_the_reactants_eV": {"covered": {"rev-vdW-DF2": 1.75, "r²SCAN+rVV10": 1.95, "optB88-vdW": 1.64, "RPBE": 1.27, "range": "0.68 eV, 41% of their mean size (0.31 eV without RPBE)"}}, "top_above_the_free_molecule_eV": {"covered": {"rev-vdW-DF2": -3.77, "r²SCAN+rVV10": -4.19, "optB88-vdW": -3.91, "RPBE": -1.69, "range": "2.50 eV, 74% of their mean size (0.42 eV without RPBE)", "signs": "agree"}, "clean": {"rev-vdW-DF2": -3.79, "r²SCAN+rVV10": -4.43, "optB88-vdW": -3.72, "RPBE": -1.3}}, "rise_of_the_top_from_the_clean_face_eV": {"rev-vdW-DF2": 0.03, "r²SCAN+rVV10": 0.24, "optB88-vdW": -0.19, "RPBE": -0.4, "range": "0.64 eV, 298% of their mean size (0.43 eV without RPBE)", "signs": "differ"}, "rates": {"about": "By transition-state theory, at kT/h over the highest in free energy of the top and the two sides, with no tunnelling, diffusion or count of equivalent paths. Where two fragments meet, a constant is per site, and is to be multiplied by both coverages. The adsorbate's atoms vibrate harmonically on a rigid slab, with imaginary modes and those under 50 cm⁻¹ raised to that, which understates the entropy of what is loosely bound. They leave out the layer's own vibrations and the entropy of its arrangements. The products apart have no energy here, so no rise to them is counted.", "°C": [200, 300, 400], "forward": {"rev-vdW-DF2_zero_point_change_to_the_top_eV": -0.03, "rev-vdW-DF2_prefactor_over_the_top_at_300_°C_per_s": "1.6e+14", "log10_rate_constant_per_s": {"rev-vdW-DF2": [-4.2, -0.9, 1.4], "r²SCAN+rVV10": [-6.3, -2.7, -0.1], "optB88-vdW": [-3.0, 0.1, 2.2], "RPBE": [0.9, 3.3, 5.0], "range": [7.2, 6.0, 5.1], "range_without_RPBE": [3.3, 2.8, 2.3]}}, "from_the_gas": {"about": "Of an ideal gas that is trapped at every collision, and then either leaves or takes this step, on 15 sites a nm².", "collisions_per_site_and_s_at_10_Pa": [5000.0, 4600.0, 4200.0], "log10_chance_per_collision": {"rev-vdW-DF2": [0.0, 0.0, 0.0], "r²SCAN+rVV10": [0.0, 0.0, 0.0], "optB88-vdW": [0.0, 0.0, 0.0], "RPBE": [0.0, 0.0, 0.0], "range": [0.0, 0.0, 0.0], "range_without_RPBE": [0.0, 0.0, 0.0]}}}, "in_rev-vdW-DF2": {"apart": {"Rh(acac)(CO)2*": "Rh to 3 Rh; O to 2 Al (×2); C to 1 Rh (×2)"}, "along_the_path": {"before": {"eV_against_the_top_on_the_structures_mesh": -1.19, "parting_Rh1–C6_Å": 2.13, "bonded": "Rh to 3 Rh; O to 2 Al (×2); C to 1 Rh"}, "top": {"eV_against_the_top_on_the_structures_mesh": 0.0, "parting_Rh1–C6_Å": 2.94, "bonded": "Rh to 1 Al and 2 Rh; O to 2 Al (×2); C to 1 Rh"}, "after": {"eV_against_the_top_on_the_structures_mesh": -0.75, "parting_Rh1–C6_Å": 5.18, "bonded": "Rh to 2 Al and 1 Rh; O to 2 Al (×2); C to 1 Rh"}}, "at_the_top": {"bonds_to_the_slab_Å": {"Rh1–Rh(s)": [2.57, 2.71], "Rh1–Al(l)": [3.0], "O7–Al(l)": [1.92, 1.97], "O15–Al(l)": [1.92, 1.93], "C18–Rh(s)": [2.01]}, "own_bonds_Å": {"C2–C6": 1.49, "C6–O7": 1.35, "C6–C8": 1.42, "C8–C10": 1.38, "C10–C11": 1.48, "C10–O15": 1.35, "Rh1–C16": 1.86, "C16–O17": 1.16, "Rh1–C18": 1.95, "C18–O19": 1.19}, "bader_charge_e": -1.79, "bader_charges_e": {"Rh1": 0.16, "C2": 0.03, "C6": 0.56, "O7": -1.43, "C8": 0.02, "C10": 0.56, "C11": 0.03, "O15": -1.44, "C16": 0.89, "O17": -1.13, "C18": 0.8, "O19": -1.13}, "work_function_eV": {"the_layer_alone": 4.77, "with_it": 4.46}, "wavenumbers_cm-1": "108i 30 40 61 76 86 101 113 136 162 170 186 202 208 211 222 265 309 335 375 401 414 433 436 455 472 485 539 556 651 802 891 916 977 1000 1008 1012 1131 1246 1275 1343 1354 1356 1409 1413 1421 1442 1541 1746 1928 2899 2922 2968 2972 3052 3062 3112", "structure_Å": "Rh1 0.00 0.00 2.20; C2 -2.66 1.62 3.68; H3 -3.67 1.97 3.97; H4 -2.03 1.58 4.57; H5 -2.25 2.35 2.97; C6 -2.81 0.28 3.03; O7 -3.57 0.30 1.92; C8 -2.60 -0.94 3.71; H9 -2.18 -0.86 4.71; C10 -2.87 -2.21 3.25; C11 -2.71 -3.45 4.05; H12 -3.67 -3.98 4.12; H13 -2.35 -3.23 5.06; H14 -1.99 -4.12 3.55; O15 -3.26 -2.40 1.97; C16 0.37 0.32 4.00; O17 0.70 0.47 5.10; C18 0.22 -1.93 2.04; O19 0.10 -2.86 2.77; Rh(s) 0.26 1.19 -0.06; Rh(s) 0.80 -1.57 0.15; Al(l) 2.54 0.23 0.61; Al(l) -3.92 -1.13 0.68; Al(l) -4.39 1.52 0.62; Al(l) -3.38 -3.75 0.62"}}, "notes": ["Past the top further bonds part, to give Rh(CO)* + acac* + CO*, so the path doesn't end at the equation's products."], "doubts": ["Some of these results are doubtful; see the notes after them."], "notes_on_the_results": {"doubts": ["On PET-MAD 21 of 112 starts of Rh(acac)(CO)2* broke up, so it may split as it lands. Its state is only the lowest that stayed whole."]}, "run_times": ["a search for a fragment's layers with the learned potential PET-MAD (160 atoms): 5,094 s on 16 vCPUs (Intel Xeon).", "anneals by molecular dynamics, and relaxations with a learned potential, and not DFT (130 atoms): 38 s on one shared H100.", "relaxations with a learned potential, and not DFT (130 atoms): 1 s on one shared H100.", "rev-vdW-DF2 relaxation of a slab in our DFT code, 3 runs (130 atoms): 169 to 191 s each on 16 vCPUs (AMD EPYC, Intel Xeon).", "rev-vdW-DF2 single point on a slab in our DFT code, with a search for lower electronic states, 4 runs (130 to 149 atoms): 129 to 1,465 s each on 16 vCPUs (Intel Xeon).", "a search for a fragment's poses with the learned potential PET-MAD (149 atoms): 3,879 s on 16 vCPUs (AMD EPYC).", "a search for a step's saddles with the learned potential PET-MAD (149 atoms): 3,826 s on 16 vCPUs (AMD EPYC).", "rev-vdW-DF2 search for a saddle and its ends in our DFT code, with the learned potential PET-MAD choosing the steps, 3 runs (149 atoms): 2,618 to 13,445 s each on 16 vCPUs (Intel Xeon).", "r²SCAN+rVV10 single point on a slab in our DFT code, with a search for lower electronic states, 2 runs (130 to 149 atoms): 261 to 629 s each on 16 vCPUs (AMD EPYC, Intel Xeon).", "optB88-vdW single point on a slab in our DFT code, with a search for lower electronic states, 2 runs (130 to 149 atoms): 231 to 285 s each on 16 vCPUs (Intel Xeon).", "RPBE single point on a slab in our DFT code, with a search for lower electronic states, 2 runs (130 to 149 atoms): 131 to 273 s each on 16 vCPUs (Intel Xeon).", "rev-vdW-DF2 force constants of an adsorbate by finite differences in our DFT code, 4 runs (149 atoms): 1,774 to 3,365 s each on 16 vCPUs (AMD EPYC, Intel Xeon)."]}